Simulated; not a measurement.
{"material": "amorphous SiO₂/largely crystalline HfO₂ with an oxide layer of 50% C and 50% Ta", "family": "dipole layers between amorphous silica and largely crystalline hafnia", "design": {"dopant": "Ta", "codopant": "C", "share": 50}, "added_cations_1e14_per_cm2": {"C": 3.63, "Ta": 3.63}, "method": "Learned potentials made this structure. NEP89 quenched the two films, and PET-MAD relaxed them, and then, with every mass set to 25 u, melted the middle of the stack at 5000 K, held it at 3200 K for 4.5 ps, cooled it to 1400 K in 9 ps and then to 100 K, and relaxed it. r²SCAN at 500 eV (PAW, Γ point, dipole correction) then relaxed it for up to 12 steps, towards 0.12 eV/Å. Atoms tagged 0 stayed where the potentials put them, and those tagged 2 moved as one body. The undoped stacks' and crystalline oxides' values were calculated beforehand in the DFT code, with the same PAW files. A threshold shift is the vacuum step of a blank, which is the same stack with a layer of HfO₂, less this stack's. In trials with C alone, no chain of bonds joined the silica to the hafnia in 12 of 16 cells. The shift of such a cell is that of two separate faces with the oxide between them, and not of a bonded gate stack. About half of the carbon was free CO₂.", "check_against_measurements": "This method missed its check: for six elements, differences between mean shifts were 0.32 V off, where 0.25 was allowed and predicting no change gives 0.44. That supports a large change's direction, and not its size. The other quantities are unchecked.", "limits": "There is no silicon channel, gate metal or fixed charge, and the layer was put at the interface by hand. The potentials have no explicit long-range electrostatics. PET-MAD's energies favour large dipoles more than r²SCAN's do, so it probably exaggerates differences between layers. The slab's free faces can set its gap. The melt's height is fixed by an assumed volume for each oxide, which the added thickness mostly repeats.", "note": "This is one small glass. Its step scatters from glass to glass by 0.6 to 1.2 V, depending on the layer, so only the mean of many is a prediction. A state's shares are as the DFT code divides it among the atoms, and another division would give other shares.", "zero_of_the_shifts": "The blank only adds HfO₂ to HfO₂, which should shift nothing, yet its vacuum step lies 0.26 ± 0.05 V from that of the stack with no layer, for an unknown cause. So the zero of these shifts is unsure by about that much, and those from the blank were mostly more negative than the measured ones.", "threshold_shift_of_all_cells_V": {"mean": -0.28, "standard_error": 0.088, "cells": 122, "mean_from_the_stack_with_no_layer": -0.017}, "r2SCAN": {"vacuum_step_hafnia_less_silica_eV": -4.442, "slab_gap_eV": 0.856, "highest_filled_state_shares": {"Si": 0.05, "O": 0.95, "Hf": 0.0, "C": 0.0, "Ta": 0.0}, "lowest_empty_state_shares": {"Si": 0.0, "O": 0.4, "Hf": 0.06, "C": 0.0, "Ta": 0.54}, "threshold_shift_V": 3.069, "largest_force_left_eV_per_angstrom": 0.69, "dopants": {"C": {"effective_coordination_number": 2.11, "oxygen_bond_angstrom": 1.183, "share_of_its_oxygens_on_Si": 0.22, "share_of_its_oxygens_on_Hf": 0.0}, "Ta": {"effective_coordination_number": 4.38, "oxygen_bond_angstrom": 1.905, "share_of_its_oxygens_on_Si": 0.19, "share_of_its_oxygens_on_Hf": 0.69}}, "Si_O_Si_bridges": 46, "oxygens_on_one_Si": 5, "O_O_bonds": 0}, "structure_from_the_learned_potentials": {"cell_angstrom": [10.5, 10.5, 30.0], "elements": "Si Si Si O Si O Si O O O O Si Si Si Si O O Si O Si Si O O Si O Si O O Si O O Si O Si O Si Si O Si Si Si O O O O O O O O Si O O O O Si O O O O O O O O O O O O O O O O O O Hf Hf O O O O O O O O O Hf O O O O O O O O Hf O O O Hf O Hf O O Hf O Hf Hf Hf O O O Hf O O Hf Hf O O Hf O O Hf Hf O O O Hf Hf O O Hf Hf O Hf O O O O Hf Hf O O Hf O O O C O C O O O Ta O O Ta O O O C Ta O Ta O O O O O O O C", "tags": "10111100011101110101110110100110100001000111000001010100100100000101011121111211211122212221211122121122112222222211222211212111121121211212122111111111111111111111111111", "positions_angstrom": [[2.653, 6.79, 11.457], [4.583, 10.281, 6.134], [5.515, 6.134, 11.122], [10.017, 9.984, 12.1], [2.357, 8.903, 15.037], [8.205, 3.748, 10.098], [7.96, 3.932, 8.52], [3.571, 0.845, 5.376], [2.392, 4.998, 7.638], [1.026, 1.084, 10.807], [5.774, 6.837, 9.682], [8.471, 6.296, 11.772], [2.43, 1.911, 5.893], [2.622, 1.391, 11.371], [4.381, 3.278, 10.333], [3.106, 0.713, 9.896], [4.439, 0.126, 7.737], [1.744, 3.992, 11.286], [9.932, 1.533, 7.392], [9.297, 3.613, 11.275], [10.0, 0.836, 11.127], [4.229, 6.776, 11.922], [4.771, 2.489, 8.915], [0.062, 8.479, 11.773], [5.313, 4.535, 10.809], [3.667, 1.329, 8.539], [2.868, 6.768, 9.844], [2.744, 3.464, 5.465], [8.448, 7.494, 6.691], [6.66, 7.008, 18.964], [4.638, 1.559, 17.364], [3.612, 7.319, 6.421], [1.953, 5.434, 12.019], [7.721, 10.218, 5.952], [0.664, 5.128, 5.772], [2.115, 6.365, 8.47], [6.062, 6.389, 8.16], [9.307, 2.12, 11.917], [2.249, 4.91, 6.013], [8.604, 1.15, 8.246], [9.87, 1.815, 5.789], [2.855, 3.893, 10.093], [10.444, 8.413, 10.167], [8.743, 6.416, 10.164], [9.361, 3.34, 5.451], [0.924, 1.578, 5.324], [7.606, 2.42, 8.061], [9.434, 7.773, 7.969], [8.337, 8.736, 5.65], [9.919, 7.158, 9.328], [4.711, 6.505, 7.299], [4.184, 2.182, 11.493], [7.852, 10.403, 7.565], [7.185, 0.885, 15.319], [9.651, 4.77, 6.195], [9.295, 4.494, 7.767], [0.602, 6.153, 8.978], [6.132, 10.405, 5.607], [3.072, 6.178, 5.365], [8.899, 4.809, 12.317], [4.128, 8.732, 5.835], [7.008, 7.414, 7.385], [8.808, 6.131, 5.86], [6.715, 4.896, 8.149], [2.352, 7.602, 7.431], [9.467, 7.421, 12.437], [8.712, 0.802, 5.209], [1.639, 7.982, 12.005], [2.51, 1.845, 7.52], [9.073, 0.746, 9.759], [6.868, 6.42, 12.01], [0.25, 3.962, 10.668], [8.584, 1.731, 24.718], [3.087, 7.112, 20.663], [8.289, 10.46, 20.656], [9.442, 5.698, 14.834], [3.889, 7.712, 18.846], [8.554, 3.482, 22.763], [1.744, 4.314, 19.819], [3.436, 9.022, 13.859], [0.9, 8.717, 24.791], [4.442, 8.725, 21.108], [7.144, 5.093, 20.584], [1.875, 8.819, 21.006], [4.709, 5.219, 23.247], [8.588, 8.723, 24.727], [8.551, 10.47, 22.771], [0.492, 8.588, 17.451], [5.828, 3.472, 22.951], [3.338, 1.724, 24.729], [8.557, 6.981, 22.762], [4.483, 1.619, 21.084], [0.584, 6.976, 22.962], [3.248, 3.476, 20.677], [5.67, 8.527, 17.318], [9.668, 5.242, 21.014], [3.34, 8.714, 24.718], [7.298, 6.972, 24.344], [1.948, 1.756, 20.714], [9.964, 5.227, 23.249], [7.182, 1.689, 20.892], [2.575, 10.184, 16.029], [7.293, 3.477, 24.344], [3.305, 6.953, 22.769], [8.203, 6.911, 20.664], [3.001, 10.49, 20.74], [9.964, 8.722, 23.26], [3.299, 10.476, 22.773], [3.3, 3.464, 22.764], [3.338, 5.21, 24.724], [9.965, 1.725, 23.256], [0.898, 1.725, 24.786], [0.895, 5.225, 24.781], [7.296, 10.474, 24.352], [5.681, 8.844, 19.415], [1.439, 6.87, 19.568], [0.576, 3.475, 22.965], [2.049, 10.47, 24.361], [6.149, 8.72, 24.775], [0.578, 10.472, 22.978], [8.381, 3.36, 20.587], [6.052, 4.823, 18.857], [6.143, 5.223, 24.773], [0.825, 8.441, 14.741], [8.585, 5.231, 24.714], [0.192, 5.306, 19.106], [5.728, 1.653, 19.328], [1.8, 2.072, 17.763], [6.873, 10.444, 19.066], [2.048, 6.967, 24.354], [0.411, 8.703, 19.518], [1.773, 10.355, 18.987], [4.708, 1.724, 23.253], [9.648, 8.715, 21.129], [6.146, 1.73, 24.776], [9.727, 1.742, 21.109], [7.146, 8.68, 20.851], [4.716, 8.718, 23.251], [0.457, 1.68, 19.353], [5.824, 10.474, 22.967], [9.738, 0.023, 19.213], [2.048, 3.471, 24.352], [5.83, 6.969, 22.953], [4.163, 5.358, 21.03], [3.658, 4.055, 14.699], [9.202, 4.558, 14.971], [7.106, 3.122, 18.866], [3.743, 9.926, 12.855], [9.416, 7.084, 19.098], [5.704, 6.73, 15.74], [7.357, 5.309, 17.286], [3.035, 0.714, 17.553], [1.972, 2.74, 12.263], [1.345, 4.146, 14.786], [7.107, 7.086, 16.92], [4.818, 9.898, 12.348], [4.627, 3.414, 19.266], [6.693, 9.23, 14.626], [6.94, 10.313, 14.959], [0.016, 7.413, 16.196], [4.426, 5.447, 17.662], [4.244, 7.127, 17.007], [2.717, 0.212, 12.608], [0.402, 5.832, 17.112], [8.667, 7.818, 16.183], [4.244, 10.451, 19.112], [8.93, 3.458, 15.128], [2.769, 7.547, 15.924], [9.812, 3.377, 19.056], [2.5, 4.08, 14.71]]}, "structure_after_r2SCAN": {"cell_angstrom": [10.5, 10.5, 30.0], "elements": "Si Si Si O Si O Si O O O O Si Si Si Si O O Si O Si Si O O Si O Si O O Si O O Si O Si O Si Si O Si Si Si O O O O O O O O Si O O O O Si O O O O O O O O O O O O O O O O O O Hf Hf O O O O O O O O O Hf O O O O O O O O Hf O O O Hf O Hf O O Hf O Hf Hf Hf O O O Hf O O Hf Hf O O Hf O O Hf Hf O O O Hf Hf O O Hf Hf O Hf O O O O Hf Hf O O Hf O O O C O C O O O Ta O O Ta O O O C Ta O Ta O O O O O O O C", "tags": "10111100011101110101110110100110100001000111000001010100100100000101011121111211211122212221211122121122112222222211222211212111121121211212122111111111111111111111111111", "positions_angstrom": [[2.653, 6.795, 11.461], [4.583, 10.281, 6.134], [5.528, 6.133, 11.118], [9.984, 9.978, 12.105], [2.538, 9.369, 14.912], [8.214, 3.778, 10.109], [7.96, 3.932, 8.52], [3.571, 0.845, 5.376], [2.392, 4.998, 7.638], [1.046, 1.051, 10.92], [5.766, 6.842, 9.686], [8.48, 6.305, 11.77], [2.43, 1.911, 5.893], [2.648, 1.419, 11.375], [4.407, 3.28, 10.328], [3.096, 0.74, 9.904], [4.439, 0.126, 7.737], [1.758, 3.994, 11.288], [9.932, 1.533, 7.392], [9.3, 3.622, 11.285], [9.996, 0.842, 11.139], [4.229, 6.743, 11.947], [4.771, 2.489, 8.915], [0.065, 8.491, 11.772], [5.334, 4.535, 10.818], [3.667, 1.329, 8.539], [2.862, 6.76, 9.858], [2.744, 3.464, 5.465], [8.448, 7.494, 6.691], [6.788, 7.545, 18.864], [4.676, 2.148, 17.314], [3.612, 7.319, 6.421], [1.927, 5.445, 12.027], [7.721, 10.218, 5.952], [0.664, 5.128, 5.772], [2.115, 6.365, 8.47], [6.062, 6.389, 8.16], [9.308, 2.13, 11.936], [2.249, 4.91, 6.013], [8.604, 1.15, 8.246], [9.87, 1.815, 5.789], [2.877, 3.9, 10.112], [10.48, 8.401, 10.174], [8.756, 6.434, 10.173], [9.361, 3.34, 5.451], [0.924, 1.578, 5.324], [7.606, 2.42, 8.061], [9.434, 7.773, 7.969], [8.337, 8.736, 5.65], [9.929, 7.16, 9.32], [4.711, 6.505, 7.299], [4.221, 2.193, 11.501], [7.852, 10.403, 7.565], [7.74, 2.107, 15.282], [9.651, 4.77, 6.195], [9.295, 4.494, 7.767], [0.608, 6.146, 8.993], [6.132, 10.405, 5.607], [3.072, 6.178, 5.365], [8.948, 4.838, 12.34], [4.128, 8.732, 5.835], [7.008, 7.414, 7.385], [8.808, 6.131, 5.86], [6.715, 4.896, 8.149], [2.352, 7.602, 7.431], [9.471, 7.435, 12.454], [8.712, 0.802, 5.209], [1.652, 7.996, 12.054], [2.51, 1.845, 7.52], [9.104, 0.765, 9.76], [6.877, 6.423, 12.019], [0.264, 3.938, 10.685], [8.573, 2.286, 24.637], [3.154, 7.675, 20.565], [8.347, 11.015, 20.558], [11.108, 6.26, 14.429], [3.983, 8.223, 18.744], [8.542, 4.037, 22.682], [1.741, 4.634, 19.6], [3.757, 9.183, 13.889], [0.888, 9.272, 24.71], [4.5, 9.285, 21.019], [7.174, 5.636, 20.51], [1.922, 9.356, 20.907], [4.697, 5.774, 23.167], [8.576, 9.278, 24.646], [8.54, 11.026, 22.69], [0.54, 9.05, 17.374], [5.817, 4.028, 22.87], [3.327, 2.279, 24.649], [8.546, 7.536, 22.681], [4.504, 2.163, 20.995], [0.572, 7.531, 22.881], [3.272, 3.989, 20.58], [5.808, 9.015, 17.218], [9.699, 5.777, 20.942], [3.328, 9.27, 24.637], [7.286, 7.528, 24.263], [1.982, 2.252, 20.649], [9.953, 5.782, 23.168], [7.209, 2.228, 20.818], [2.833, 10.642, 15.914], [7.281, 4.032, 24.263], [3.294, 7.508, 22.689], [8.256, 7.456, 20.561], [3.062, 11.008, 20.63], [9.953, 9.277, 23.18], [3.287, 11.031, 22.692], [3.288, 4.019, 22.683], [3.326, 5.765, 24.643], [9.953, 2.28, 23.175], [0.886, 2.28, 24.705], [0.883, 5.78, 24.701], [7.284, 11.03, 24.271], [5.764, 9.375, 19.293], [1.478, 7.32, 19.589], [0.565, 4.03, 22.884], [2.038, 11.026, 24.28], [6.137, 9.275, 24.694], [0.566, 11.027, 22.897], [8.406, 3.896, 20.505], [6.138, 5.369, 18.758], [6.132, 5.779, 24.692], [0.976, 9.074, 14.654], [8.573, 5.786, 24.634], [0.244, 5.804, 18.996], [5.765, 2.202, 19.226], [1.803, 2.538, 17.61], [6.947, 10.999, 18.973], [2.036, 7.522, 24.274], [0.466, 9.226, 19.413], [1.87, 10.865, 18.883], [4.696, 2.279, 23.172], [9.686, 9.25, 21.04], [6.134, 2.285, 24.696], [9.754, 2.297, 21.035], [7.194, 9.228, 20.755], [4.704, 9.274, 23.17], [0.541, 2.275, 19.241], [5.812, 11.029, 22.886], [9.837, 0.575, 19.157], [2.037, 4.026, 24.271], [5.818, 7.524, 22.872], [4.108, 5.886, 20.968], [5.492, 4.292, 14.1], [10.992, 5.089, 14.469], [7.154, 3.65, 18.781], [3.92, 9.958, 12.722], [9.477, 7.616, 19.008], [5.846, 7.247, 15.622], [7.431, 5.805, 17.207], [3.096, 1.223, 17.433], [2.019, 2.763, 12.284], [3.366, 4.748, 14.888], [7.274, 7.568, 16.776], [4.868, 9.79, 12.031], [4.696, 3.985, 19.226], [7.332, 10.343, 14.968], [7.537, 11.48, 15.106], [0.283, 7.866, 16.035], [4.558, 5.986, 17.546], [4.368, 7.649, 16.871], [2.881, 0.256, 12.635], [0.532, 6.298, 17.065], [8.893, 7.953, 15.888], [4.326, 10.979, 19.007], [10.868, 3.956, 14.55], [2.762, 8.015, 15.938], [9.8, 3.907, 18.972], [4.426, 4.51, 14.469]]}, "run_times": ["melt and quench of 2 cells with the learned potential PET-MAD, 64 runs (170 atoms): 2,721 to 7,234 s each on 4 vCPUs (AMD EPYC, Intel Xeon).", "r²SCAN relaxation, 125 runs (170 atoms): 143 to 1,451 s each on 16 vCPUs (AMD EPYC, Intel Xeon).", "HSE06 single point, 4 runs (170 atoms): 526 to 774 s each on 16 vCPUs (AMD EPYC, Intel Xeon)."]}